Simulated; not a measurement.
{"material": "amorphous Be₀.₈Ti₀.₂O₁.₂ on monolayer MoS₂", "family": "amorphous insulators on monolayer channels", "design": {"channel": "MoS2", "host": "Be", "guest": "Ti", "share": 0.2, "nitrogen": 0}, "what": "one cell of amorphous Be₀.₈Ti₀.₂O₁.₂", "formula": "Be48Ti12O72", "method": "Quenched from the melt with the learned potential PET-MAD, which also gave the vibrations, and relaxed with its cell in r²SCAN (our DFT code). The gap with vibrations is from one snapshot, so its difference from the gap at rest is noisy. A gap is at Γ. It passes over one filled level for every 20 anions, and up to as many empty ones that are spread over fewer than ten atoms. The optical permittivity is from r²SCAN in VASP.", "check_against_measurements": {"summary": "This method failed its check, against 20 barriers for holes by photoemission on MoS₂ and WS₂ of one or more layers. A change of insulator was 1.31 eV off (root mean square), where 0.5 was allowed and predicting no change gives 1.28. The values were 1.0 eV off, and the worst, one each of TiO₂ and ZnO, 2.5 eV. Three changes of channel on silica were 0.95 eV off, against 0.57. Six conduction edges by internal photoemission were from 0.4 eV too low to 1.4 eV too high. These figures are from before hydrogen was tethered to the anions in the melt. The channel's gap, which the barrier for electrons subtracts, is unchecked, as are the density, the permittivity and the bonds.", "properties": {}}, "caveats": ["By our own rule, a cell is partly crystallised if its cations' strongest Bragg peak is over half a perfect crystal's. Glassy ones have 0.15 to 0.4 of it, and some lie between.", "The hybrid's gaps of these glasses can miss those of real films by about 2 eV either way. Silica's is 9.9 eV against a measured 8.9 (Afanas'ev and Stesmans, 2000)."], "quench_ps": 15.0, "partly_crystallised": false, "density_g_cm3": 2.624, "optical_permittivity_zz": 3.097, "gap_ev": {"r2scan": 3.897, "hse06": 5.239, "dielectric_dependent_pbe0": 6.794, "dielectric_dependent_pbe0_with_vibrations": 6.357}, "cations": {"Be": {"anions_around": 3.5, "median_bond_angstrom": 1.59}, "Ti": {"anions_around": 5.167, "median_bond_angstrom": 1.899}}, "largest_force_left_ev_angstrom": 0.047, "structure_from_learned_potential": {"lattice_angstrom": [[11.147, 0.0, 0.0], [0.0, 11.147, 0.0], [0.0, 0.0, 11.147]], "sites_fractional": [["Be", 0.8625, 0.7769, 0.4991], ["O", 0.9155, 0.8588, 0.0543], ["Be", 0.4313, 0.3293, 0.0414], ["O", 0.8217, 0.1907, 0.4734], ["O", 0.5053, 0.9819, 0.0616], ["O", 0.2443, 0.0966, 0.0962], ["Be", 0.1654, 0.0618, 0.4817], ["O", 0.3793, 0.5451, 0.2259], ["O", 0.9653, 0.2423, 0.6887], ["Be", 0.1089, 0.8459, 0.574], ["Ti", 0.5609, 0.7996, 0.9994], ["O", 0.488, 0.4621, 0.0399], ["Be", 0.8667, 0.7341, 0.2815], ["Be", 0.9379, 0.7847, 0.722], ["Be", 0.3868, 0.9361, 0.8144], ["Be", 0.4386, 0.4064, 0.4971], ["Be", 0.2315, 0.2312, 0.132], ["O", 0.3343, 0.7471, 0.5616], ["O", 0.5213, 0.7221, 0.1503], ["Ti", 0.1561, 0.046, 0.2356], ["O", 0.978, 0.6469, 0.269], ["Be", 0.3279, 0.6536, 0.4627], ["Be", 0.3577, 0.7242, 0.8888], ["Be", 0.5515, 0.6367, 0.5026], ["Be", 0.3328, 0.89, 0.5425], ["O", 0.8992, 0.2336, 0.0407], ["O", 0.3414, 0.6631, 0.0099], ["Be", 0.6844, 0.4297, 0.5507], ["O", 0.2284, 0.6641, 0.3659], ["O", 0.4938, 0.1342, 0.2925], ["O", 0.0214, 0.3113, 0.4454], ["Be", 0.3923, 0.0769, 0.3902], ["O", 0.7908, 0.4243, 0.4418], ["O", 0.9415, 0.6364, 0.026], ["Ti", 0.5893, 0.0374, 0.1926], ["O", 0.73, 0.4356, 0.101], ["O", 0.8996, 0.2454, 0.2795], ["O", 0.7661, 0.5694, 0.7732], ["O", 0.3215, 0.3656, 0.5606], ["Be", 0.9924, 0.7671, 0.9787], ["Be", 0.8701, 0.3824, 0.0515], ["Be", 0.9813, 0.1162, 0.9771], ["Ti", 0.9051, 0.5875, 0.8738], ["O", 0.9717, 0.4864, 0.615], ["O", 0.1054, 0.1312, 0.8985], ["Ti", 0.7741, 0.0487, 0.5503], ["Be", 0.4247, 0.5945, 0.101], ["Be", 0.9552, 0.1846, 0.4002], ["O", 0.9004, 0.7831, 0.8559], ["O", 0.1965, 0.4385, 0.2931], ["O", 0.9299, 0.8694, 0.2793], ["O", 0.8479, 0.7353, 0.6296], ["O", 0.2718, 0.718, 0.7875], ["O", 0.6176, 0.004, 0.5231], ["Ti", 0.0981, 0.7507, 0.3139], ["Be", 0.4774, 0.5128, 0.3294], ["Be", 0.2743, 0.6759, 0.6606], ["O", 0.704, 0.1729, 0.9049], ["O", 0.1616, 0.8865, 0.234], ["O", 0.4045, 0.9587, 0.6796], ["O", 0.1085, 0.2393, 0.1981], ["Ti", 0.4958, 0.0752, 0.6162], ["O", 0.0334, 0.0604, 0.3974], ["Be", 0.0115, 0.5832, 0.1426], ["O", 0.1849, 0.162, 0.5939], ["Be", 0.207, 0.6917, 0.0391], ["Be", 0.7818, 0.2889, 0.359], ["Be", 0.4354, 0.0826, 0.9867], ["O", 0.0014, 0.0578, 0.1347], ["Be", 0.7773, 0.1522, 0.0208], ["Ti", 0.9105, 0.3513, 0.5707], ["O", 0.878, 0.0392, 0.9185], ["O", 0.6108, 0.6465, 0.9506], ["Be", 0.675, 0.4327, 0.2296], ["O", 0.6717, 0.5787, 0.5534], ["O", 0.1279, 0.7709, 0.9554], ["O", 0.7239, 0.0935, 0.1365], ["O", 0.479, 0.2181, 0.9736], ["O", 0.5506, 0.1895, 0.7256], ["O", 0.439, 0.5605, 0.4635], ["O", 0.6604, 0.3088, 0.2906], ["O", 0.7966, 0.6961, 0.3989], ["Be", 0.2427, 0.4287, 0.6483], ["O", 0.9736, 0.4418, 0.151], ["Be", 0.9628, 0.9323, 0.4014], ["Be", 0.9545, 0.1906, 0.1639], ["Be", 0.5481, 0.8993, 0.4275], ["Be", 0.9465, 0.9351, 0.1615], ["O", 0.7518, 0.359, 0.6622], ["O", 0.2, 0.9376, 0.5352], ["O", 0.62, 0.3827, 0.8394], ["O", 0.3372, 0.0348, 0.8965], ["O", 0.7625, 0.7276, 0.1834], ["Be", 0.7951, 0.7931, 0.0729], ["Be", 0.2975, 0.2337, 0.5522], ["O", 0.624, 0.5485, 0.3069], ["Be", 0.5323, 0.2673, 0.3177], ["O", 0.2519, 0.0962, 0.3588], ["O", 0.4412, 0.3707, 0.3457], ["Be", 0.8504, 0.9018, 0.9295], ["O", 0.4188, 0.9467, 0.4417], ["O", 0.2051, 0.5598, 0.6284], ["O", 0.563, 0.7559, 0.437], ["Be", 0.2206, 0.076, 0.9566], ["Be", 0.5835, 0.232, 0.8721], ["O", 0.1826, 0.3537, 0.7507], ["O", 0.0298, 0.8012, 0.4625], ["Be", 0.745, 0.5648, 0.4215], ["O", 0.3301, 0.3208, 0.1333], ["O", 0.0722, 0.8069, 0.7004], ["Be", 0.7605, 0.6336, 0.6528], ["O", 0.617, 0.9068, 0.2917], ["O", 0.7112, 0.8593, 0.9826], ["Ti", 0.6269, 0.7328, 0.2786], ["Be", 0.0764, 0.5483, 0.6783], ["Ti", 0.6327, 0.4872, 0.9719], ["Be", 0.1358, 0.7389, 0.8156], ["Ti", 0.1132, 0.2135, 0.7384], ["O", 0.8532, 0.4318, 0.9113], ["Ti", 0.0497, 0.3689, 0.2818], ["O", 0.7836, 0.0469, 0.7046], ["Be", 0.7584, 0.4237, 0.79], ["O", 0.4545, 0.827, 0.877], ["O", 0.1546, 0.6302, 0.1506], ["Be", 0.3328, 0.4015, 0.2494], ["Be", 0.2382, 0.5737, 0.2531], ["O", 0.5593, 0.3712, 0.561], ["O", 0.4099, 0.1624, 0.5119], ["O", 0.8509, 0.9227, 0.4883], ["Be", 0.7871, 0.097, 0.8297], ["O", 0.0495, 0.601, 0.8032], ["Be", 0.6046, 0.3151, 0.6801]]}, "structure_after_r2scan": {"lattice_angstrom": [[11.164, 0.069, -0.246], [0.069, 10.942, 0.005], [-0.246, 0.005, 11.192]], "sites_fractional": [["Be", 0.8685, 0.7768, 0.4958], ["O", 0.9231, 0.8721, 0.0486], ["Be", 0.427, 0.3241, 0.0476], ["O", 0.8228, 0.186, 0.463], ["O", 0.5075, 0.9716, 0.0597], ["O", 0.24, 0.0922, 0.0929], ["Be", 0.1688, 0.0668, 0.4809], ["O", 0.3772, 0.5437, 0.2239], ["O", 0.9733, 0.2294, 0.676], ["Be", 0.1098, 0.8524, 0.575], ["Ti", 0.5801, 0.7976, 0.0058], ["O", 0.4914, 0.453, 0.0432], ["Be", 0.8653, 0.7321, 0.2809], ["Be", 0.9428, 0.7862, 0.7204], ["Be", 0.3794, 0.9116, 0.8083], ["Be", 0.444, 0.4059, 0.5004], ["Be", 0.2263, 0.2303, 0.127], ["O", 0.339, 0.7445, 0.5627], ["O", 0.5218, 0.7113, 0.1451], ["Ti", 0.156, 0.0463, 0.2368], ["O", 0.9789, 0.6432, 0.2704], ["Be", 0.3331, 0.6508, 0.4627], ["Be", 0.3649, 0.728, 0.8963], ["Be", 0.5569, 0.6365, 0.4987], ["Be", 0.3292, 0.8807, 0.5153], ["O", 0.8954, 0.2266, 0.0314], ["O", 0.335, 0.6503, 0.001], ["Be", 0.6923, 0.4236, 0.5585], ["O", 0.23, 0.6617, 0.3668], ["O", 0.4858, 0.1302, 0.2902], ["O", 0.0253, 0.3122, 0.4393], ["Be", 0.3914, 0.0745, 0.3923], ["O", 0.7956, 0.4222, 0.4398], ["O", 0.925, 0.6561, 0.034], ["Ti", 0.5857, 0.0402, 0.1912], ["O", 0.7303, 0.4175, 0.1113], ["O", 0.899, 0.2496, 0.2725], ["O", 0.7684, 0.5819, 0.7659], ["O", 0.3333, 0.3659, 0.5728], ["Be", 0.9967, 0.7772, 0.9735], ["Be", 0.8632, 0.3847, 0.0563], ["Be", 0.9637, 0.1326, 0.9368], ["Ti", 0.8956, 0.5909, 0.878], ["O", 0.0014, 0.4874, 0.6161], ["O", 0.0988, 0.1318, 0.8908], ["Ti", 0.7636, 0.0528, 0.5399], ["Be", 0.4257, 0.5865, 0.0986], ["Be", 0.9568, 0.1859, 0.3965], ["O", 0.9077, 0.7842, 0.8513], ["O", 0.197, 0.4386, 0.2917], ["O", 0.9271, 0.8675, 0.2834], ["O", 0.8555, 0.7371, 0.6248], ["O", 0.2873, 0.7799, 0.7872], ["O", 0.6148, 0.0069, 0.4963], ["Ti", 0.0957, 0.7511, 0.3191], ["Be", 0.4768, 0.5107, 0.3291], ["Be", 0.285, 0.6931, 0.6736], ["O", 0.6869, 0.174, 0.9111], ["O", 0.1623, 0.8833, 0.242], ["O", 0.4432, 0.9605, 0.6956], ["O", 0.106, 0.2423, 0.191], ["Ti", 0.5228, 0.0776, 0.6337], ["O", 0.0352, 0.0613, 0.4043], ["Be", 0.0077, 0.5873, 0.1411], ["O", 0.1981, 0.1627, 0.5979], ["Be", 0.2049, 0.6854, 0.0326], ["Be", 0.7832, 0.2865, 0.3568], ["Be", 0.4199, 0.065, 0.9893], ["O", 0.0001, 0.0558, 0.1605], ["Be", 0.7629, 0.1646, 0.0295], ["Ti", 0.9217, 0.3632, 0.5686], ["O", 0.8716, 0.0407, 0.8792], ["O", 0.6351, 0.6343, 0.9651], ["Be", 0.6691, 0.4232, 0.232], ["O", 0.6772, 0.5775, 0.5486], ["O", 0.1313, 0.7783, 0.9506], ["O", 0.7212, 0.0957, 0.1384], ["O", 0.4635, 0.2047, 0.9819], ["O", 0.5125, 0.2076, 0.7448], ["O", 0.4436, 0.559, 0.4633], ["O", 0.6547, 0.2999, 0.2961], ["O", 0.798, 0.6938, 0.3956], ["Be", 0.2604, 0.4336, 0.6603], ["O", 0.9711, 0.4447, 0.1434], ["Be", 0.962, 0.9368, 0.4045], ["Be", 0.9577, 0.1907, 0.1601], ["Be", 0.5433, 0.8976, 0.4149], ["Be", 0.9399, 0.9356, 0.1666], ["O", 0.7801, 0.3734, 0.6622], ["O", 0.2054, 0.9378, 0.5353], ["O", 0.6122, 0.4045, 0.8194], ["O", 0.3231, 0.012, 0.8963], ["O", 0.7618, 0.7339, 0.1778], ["Be", 0.8211, 0.7673, 0.0613], ["Be", 0.3141, 0.2286, 0.5602], ["O", 0.6227, 0.5425, 0.3061], ["Be", 0.5278, 0.2614, 0.3229], ["O", 0.2498, 0.1049, 0.3637], ["O", 0.4391, 0.3673, 0.3514], ["Be", 0.8497, 0.906, 0.9221], ["O", 0.41, 0.9339, 0.4212], ["O", 0.2283, 0.5681, 0.6789], ["O", 0.5655, 0.7539, 0.4287], ["Be", 0.2113, 0.0663, 0.9547], ["Be", 0.5561, 0.2097, 0.8807], ["O", 0.1729, 0.3663, 0.7459], ["O", 0.0306, 0.8002, 0.4672], ["Be", 0.7448, 0.5605, 0.4198], ["O", 0.3254, 0.3197, 0.1336], ["O", 0.0732, 0.8245, 0.7035], ["Be", 0.7653, 0.6389, 0.6447], ["O", 0.6146, 0.9043, 0.2828], ["O", 0.7246, 0.8524, 0.9709], ["Ti", 0.6306, 0.7289, 0.2736], ["Be", 0.1008, 0.5097, 0.7216], ["Ti", 0.6385, 0.4755, 0.9743], ["Be", 0.1535, 0.7977, 0.8172], ["Ti", 0.1195, 0.2118, 0.7319], ["O", 0.8263, 0.4383, 0.9211], ["Ti", 0.0489, 0.3714, 0.2797], ["O", 0.7094, 0.0751, 0.6921], ["Be", 0.7509, 0.4365, 0.7827], ["O", 0.4733, 0.8127, 0.8839], ["O", 0.1504, 0.631, 0.144], ["Be", 0.33, 0.3989, 0.2502], ["Be", 0.2373, 0.5748, 0.2486], ["O", 0.5656, 0.3692, 0.5708], ["O", 0.421, 0.1506, 0.5189], ["O", 0.8541, 0.9275, 0.4936], ["Be", 0.7574, 0.1012, 0.8206], ["O", 0.0388, 0.5621, 0.8326], ["Be", 0.5618, 0.3335, 0.7036]]}, "run_times": ["r²SCAN and HSE06 on the channel in our DFT code, 2 runs (3 to 12 atoms): 8 to 30 s each on 16 vCPUs (AMD EPYC, Intel Xeon).", "melt, quench and vibrations of the glass with PET-MAD, 6 runs (132 atoms): 2,782 to 10,249 s each on 4 vCPUs (AMD EPYC).", "r²SCAN relaxation of the glass in our DFT code, 6 runs (132 atoms): 163 to 365 s each on 16 vCPUs (AMD EPYC, Intel Xeon).", "levels of the glass in our DFT code, once with HSE06 and twice with dielectric-dependent PBE0, 6 runs (132 atoms): 193 to 381 s each on 16 vCPUs (AMD EPYC).", "melt and quench of the film with PET-MAD, 16 runs (166 atoms): 1,348 to 3,224 s each on 4 vCPUs (AMD EPYC, Intel Xeon).", "relaxation of the sheet on the film with PET-MAD and D3, 16 runs (202 atoms): 436 to 1,002 s each on 4 vCPUs (AMD EPYC, Intel Xeon).", "r²SCAN+rVV10 relaxation of the stack in our DFT code, 16 runs (202 atoms): 57 to 118 s each on 16 vCPUs (AMD EPYC, Intel Xeon)."]}